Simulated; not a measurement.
{"step": "Al(CH3)* → Al* + CH3*", "face": "NiAl(110)", "about": "Part of a network of reactions for the thermal atomic layer deposition of NiAl on itself. The slab was cut from the crystal at rev-vdW-DF2's lattice (a = 2.881 Å), and is 6.2 Å thick, with its lowest 50% of atoms held and Al and Ni outermost. In rev-vdW-DF2 it had the lowest surface energy of 8 endings of 5 low-index faces that aren't polar, each in its smallest cell, at chemical potentials midway between those of the film's equilibria with its two neighbouring solids. In rev-vdW-DF2's tests of this slab with Cl, CO and an adatom, a finer k-mesh than the energies' moved an energy of adsorption by up to 0.02 eV (1.2%), a wider cell (where the site was the same) by 0.01 eV (1.1%), and more held layers by 0.04 eV (2.9%), where the percentages are of those energies' mean size.", "method": "Plane-wave PAW DFT in our DFT code. rev-vdW-DF2 made the structures and vibrations, from starts that learned potentials proposed, and r²SCAN+rVV10, optB88-vdW and RPBE are single points on those structures. optB88-vdW is close kin to rev-vdW-DF2, so their agreement shows little, and RPBE has no dispersion, so it binds large fragments too weakly. A star marks what is adsorbed. Each fragment is alone in its cell on a clean face, where a film that grows is crowded and rough. Energies are electronic, with no zero-point energy unless they say so. The slab is Al32Ni32, with its lowest 32 atoms held, in a cell of 0.94 nm² by 22.5 Å, with a dipole correction. Its k-mesh is 2×2 shifted for structures and 3×3 for energies, which are extrapolated from a Gaussian smearing of 0.2 eV. Each energy had a search for lower electronic states. rev-vdW-DF2's also tested for a magnet, and the other methods have spin only where it found one. Wavenumbers are with the slab held still, so by the reduced mass the stretch of a bond to one of its atoms is too low, by up to about half where that atom is much the lighter. Reactants and products are each at their lowest found, and apart, from runs that aren't among those timed here. Atoms count as bonded within 1.22 times the sum of their covalent radii plus 0.1 Å, and hollows of different stacking aren't told apart.", "search": "The learned potential PET-MAD began 18 scans and 40 guesses with the bonds half made, and refined the lowest, which it also tried at 24 other places. Another learned potential climbed from 32 copies of the lowest tops. DFT tried 2 of the lowest paths, and a lower one may exist. Moves between sites and conformers are taken to be faster than the step. One calculator jumped between all these structures, which is the likely cause of any warning on its trajectory's energy.", "known_errors": ["Against 15 barriers of small molecules on Ru, Rh, Ir and NiAl, derived from measurements (three are those of functionals that match molecular beams, one of them RPBE), the mean absolute error was 0.41 eV (46% of the mean size) in rev-vdW-DF2, 0.50 (55%) in r²SCAN+rVV10, 0.35 (39%) in optB88-vdW and 0.16 (18%) in RPBE. On average rev-vdW-DF2 put the 7 from the gas 0.56 eV (77%) too low, the 5 splittings on the surface 0.29 eV (31%) too low and the 3 recombinations 0.28 eV (22%) too high. In rev-vdW-DF2, 29 differences between them of over 0.2 eV (0.87 on average) were 58% off, and 86% had the right sign. So rev-vdW-DF2 missed our pass mark (0.2 eV and 25%, with differences under 50% off and 85% right in sign). RPBE met it. Trends between faces are barely tested. No measured case had a halogen, a precursor or a large ligand, or was on Mo or a silicide.", "In all 26 whole reactions that were checked against tabulated enthalpies (of metal halides, carbonyls and RuO₄), all four methods put the way from the gaseous precursor to the film too far uphill, by a mean 1.6 to 1.9 eV a molecule (47% to 57% of the mean size). Their spread doesn't show this error, and how it's shared among the steps is unknown.", "A random 162 steps were searched again on PET-MAD alone, about three times as hard and from another seed. In rev-vdW-DF2 its top was over 0.1 eV lower (about 14% of a typical barrier) in 24, and that much higher in 11. Only 10 of the lower ones were converged saddles that lead to the products, and those were at most 0.5 eV lower.", "As a test of the program alone, VASP made r²SCAN+rVV10 single points on the same structures for 1099 steps of smaller fragments without spin. Its barriers differed from our DFT code's by a mean 0.004 eV (0.6% of their mean size), and by at most 0.03."], "outcome": "The top is a saddle that was converged on DFT's forces, with a negative curvature along its mode. DFT relaxations from its two sides gave the structures before and after it. Those could stop at 0.05 eV/Å, so either may be a shelf and no true minimum.", "top_above_the_reactants_eV": {"rev-vdW-DF2": 1.47, "r²SCAN+rVV10": 1.69, "optB88-vdW": 1.47, "RPBE": 1.81, "range": "0.34 eV, 21% of their mean size (0.22 eV without RPBE)"}, "reaction_energy_eV": {"rev-vdW-DF2": 1.26, "r²SCAN+rVV10": 1.33, "optB88-vdW": 1.33, "RPBE": 1.63, "range": "0.37 eV, 27% of their mean size (0.07 eV without RPBE)", "signs": "agree"}, "rates": {"about": "By transition-state theory, at kT/h over the highest in free energy of the top and the two sides, with no tunnelling, diffusion or count of equivalent paths. Where two fragments meet, a constant is per site, and is to be multiplied by both coverages. The adsorbate's atoms vibrate harmonically on a rigid slab, with imaginary modes and those under 50 cm⁻¹ raised to that, which understates the entropy of what is loosely bound.", "°C": [200, 300, 400], "forward": {"rev-vdW-DF2_zero_point_change_to_the_top_eV": -0.04, "rev-vdW-DF2_prefactor_over_the_top_at_300_°C_per_s": "8.0e+11", "log10_rate_constant_per_s": {"rev-vdW-DF2": [-3.4, -0.7, 1.2], "r²SCAN+rVV10": [-5.6, -2.5, -0.4], "optB88-vdW": [-3.3, -0.6, 1.3], "RPBE": [-6.9, -3.6, -1.3], "range": [3.6, 3.0, 2.6], "range_without_RPBE": [2.3, 1.9, 1.7]}}, "backward": {"rev-vdW-DF2_zero_point_change_to_the_top_eV": -0.01, "rev-vdW-DF2_prefactor_over_the_top_at_300_°C_per_s": "1.1e+13", "log10_rate_constant_per_s": {"rev-vdW-DF2": [10.9, 11.3, 11.6], "r²SCAN+rVV10": [9.3, 10.0, 10.5], "optB88-vdW": [11.7, 12.0, 12.1], "RPBE": [11.2, 11.6, 11.8], "range": [2.4, 2.0, 1.6], "range_without_RPBE": [2.4, 2.0, 1.6]}}}, "in_rev-vdW-DF2": {"apart": {"Al(CH3)*": "Al to 2 Al and 2 Ni", "Al*": "Al to 2 Al and 2 Ni", "CH3*": "C to 1 Al and 2 Ni"}, "along_the_path": {"before": {"eV_against_the_top_on_the_structures_mesh": -1.41, "parting_Al1–C2_Å": 1.96, "bonded": "Al to 2 Al and 2 Ni"}, "top": {"eV_against_the_top_on_the_structures_mesh": 0.0, "parting_Al1–C2_Å": 3.02, "bonded": "Al to 2 Al and 2 Ni; C to 1 Al"}, "after": {"eV_against_the_top_on_the_structures_mesh": -0.08, "parting_Al1–C2_Å": 3.4, "bonded": "Al to 2 Al and 2 Ni; C to 1 Al and 1 Ni"}}, "at_the_top": {"bonds_to_the_slab_Å": {"Al1–Ni(s)": [2.39, 2.4], "Al1–Al(s)": [2.77, 2.83], "C2–Al(s)": [2.08]}, "own_bonds_Å": {"C2–H3": 1.1, "C2–H4": 1.11, "C2–H5": 1.11}, "bader_charge_e": 0.06, "bader_charges_e": {"Al1": 0.75, "C2": -0.66, "H3": 0.01, "H4": -0.03, "H5": -0.0}, "work_function_eV": {"clean": 4.89, "with_it": 4.55}, "d_band_centre_of_the_bonded_atoms_when_clean_eV": -1.53, "largest_move_of_a_slab_atom_Å": 0.16, "wavenumbers_cm-1": "65i 104 132 142 172 226 391 541 596 1154 1350 1361 2831 2886 2978", "structure_Å": "Al1 0.00 0.00 1.81; C2 -2.30 1.94 2.05; H3 -3.11 1.31 2.47; H4 -1.43 1.91 2.74; H5 -2.66 2.99 2.08; Al(s) 1.64 -1.17 -0.09; Al(s) -1.86 1.30 0.12; Ni(s) -0.92 -1.09 -0.10; Ni(s) 0.74 1.21 -0.13"}}, "run_times": ["a search for a fragment's poses with the learned potential PET-MAD (69 atoms): 110 s on 16 vCPUs (AMD EPYC).", "a search for a step's saddles with the learned potential PET-MAD (69 atoms): 898 s on 16 vCPUs (AMD EPYC).", "rev-vdW-DF2 search for a saddle and its ends in our DFT code, with the learned potential PET-MAD choosing the steps (69 atoms): 295 s on 16 vCPUs (AMD EPYC).", "rev-vdW-DF2 relaxation of a slab in our DFT code (64 atoms): 23 s on 16 vCPUs (AMD EPYC).", "rev-vdW-DF2 single point on a slab in our DFT code, with a search for lower electronic states, 3 runs (64 to 69 atoms): 11 to 192 s each on 16 vCPUs (AMD EPYC).", "r²SCAN+rVV10 single point on a slab in our DFT code, with a search for lower electronic states, 2 runs (64 to 69 atoms): 71 to 72 s each on 16 vCPUs (AMD EPYC).", "optB88-vdW single point on a slab in our DFT code, with a search for lower electronic states, 2 runs (64 to 69 atoms): 18 to 30 s each on 16 vCPUs (AMD EPYC).", "RPBE single point on a slab in our DFT code, with a search for lower electronic states, 2 runs (64 to 69 atoms): 17 to 20 s each on 16 vCPUs (AMD EPYC).", "searches for saddles and their ends with a learned potential, and not DFT (69 atoms): 25 s on one shared H100.", "rev-vdW-DF2 force constants of an adsorbate by finite differences in our DFT code (69 atoms): 238 s on 16 vCPUs (AMD EPYC)."]}